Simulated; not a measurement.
{"formula": "AuZnSb2", "space_group": "Cm", "property": "Mössbauer parameters", "of": {"nucleus": "121Sb"}, "method": {"name": "r²SCAN", "program": "dft", "known_error": "In our tests its isomer shifts missed 16 measured ones by 0.5 mm/s on average, and its quadrupole couplings missed 83 measured ones of various elements, three of them Sb's, by 10% in the median."}, "notes": ["The parameters are for atoms at rest. Velocities are for the γ ray of 37.13 keV. The coupling is eQVzz, for the ground level's tabulated quadrupole moment Q of −543 mb (Stone, IAEA, INDC(NDS)-0833, 2021). A site's number counts its element's sites in the structure's order.", "The isomer shift is against InSb, from the density at the nucleus by a straight line that is fitted to the measured shifts of 16 sites. In our tests that line put InSb itself at +0.47 mm/s, and not at zero. How well it ranks similar crystals hasn't been tested.", "Spin–orbit coupling is left out, which can move the gradients at and beside Au and Sb. In our tests it moved some heavy elements' by next to nothing, and Bi's in Bi₂Se₃ by over half."], "structure": {"cell": {"a": 8.111, "b": 3.959, "c": 6.284, "beta": 112.01}, "sites": [["Au", "2a", 0, 0, 0], ["Zn", "2a", 0.2362, 0, 0.8128], ["Sb", "2a", 0.4544, 0, 0.5937], ["Sb", "2a", 0.7714, 0, 0.2234]], "relaxed_in": "r²SCAN", "starting_structure": "a calculated one from the Alexandria database"}, "values": {"sites": {"Sb1": {"isomer_shift_mm_per_s": -1.77, "quadrupole_coupling_mm_per_s": 10.64, "Vzz_1e21_V_per_m2": -24.3, "asymmetry": 0.22, "Vzz_axis": "at 25° to its shortest bond (to Zn)"}, "Sb2": {"isomer_shift_mm_per_s": -1.87, "quadrupole_coupling_mm_per_s": 6.19, "Vzz_1e21_V_per_m2": -14.1, "asymmetry": 0.19, "Vzz_axis": "towards a neighbouring Au"}}, "mean_isomer_shift_mm_per_s": -1.82}, "ground_state": {"method": "r²SCAN", "program": "dft", "energy_above_hull_meV_per_atom": 116, "magnetic_order": "none"}, "notes_on_the_results": {"notes": ["By Löwdin's projections, Sb1's valence shell holds 1.83 s and 3.67 p electrons, of which the p orbital along the axis of Vzz holds 1.44 electrons, and the two across it 1.11 each on average; Sb2's valence shell holds 1.82 s and 3.48 p electrons, of which the p orbital along the axis of Vzz holds 1.29 electrons, and the two across it 1.10 each on average. These counts move charge from anions to cations, so they compare only between sites with like neighbours, and to about 0.03 electron. In our tests such counts followed large changes of a gradient, but not always those of about 10%. In a few test crystals an s electron was worth about −19 mm/s of shift, and a p electron +1."]}, "run_times": {"this_property": ["r²SCAN single point with electric field gradients, 2 runs (4 atoms): 31 s (4,608 k-points) and 96 s (11,264 k-points) on 16 vCPUs (Intel Xeon).", "r²SCAN single point (4 atoms, 2,304 k-points): 36 s on 16 vCPUs (Intel Xeon).", "Together these used 43 vCPU-minutes."]}}